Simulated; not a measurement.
{"formula": "C10H4N2S6", "space_group": "P-1", "property": "relaxed structure and formation energy", "method": {"name": "r²SCAN+rVV10", "program": "dft", "known_error": "On molecular and organic crystals with hydrogen in our tests, none with a Hubbard U, it put 14 formation energies 0.1 eV per atom below their measured enthalpies, and made volumes 5% too small, on average. Its competing phases and elements may have used any of our builds. Put on one zero, their energies agreed within 0.13 meV per atom in nine of ten, but about one magnetic run in fifty ended in another state."}, "notes": ["The hull is built from a list of measured and predicted phases of these elements, in the same method. Most of those were relaxed by a learned potential and then loosely by DFT, which in a few left the potential's cell as it was.", "The cohesive energy is relative to free atoms, and not to free molecules.", "An organic compound can lie far above the hull and still keep, since its bonds change only over high barriers.", "The groups are judged by their atoms' distances, and leave out bonds to metals.", "A label such as C1 counts that element's sites, in the structure's order.", "The formation energy is relative to graphite, H₂ molecules, N₂ molecules and orthorhombic S₈.", "Our list of phases has no other structure of this formula, so none was compared."], "caution": "Some of these results are doubtful; see the notes after them.", "structure": {"cell": {"a": 6.77, "b": 7.315, "c": 13.372, "alpha": 76.23, "beta": 88.29, "gamma": 71.07}, "sites": [["C", "2i", 0.0071, 0.4521, 0.3093], ["C", "2i", 0.0255, 0.5507, 0.207], ["C", "2i", 0.0442, 0.2646, 0.9842], ["C", "2i", 0.1277, 0.1667, 0.0804], ["C", "2i", 0.1791, 0.9672, 0.272], ["C", "2i", 0.2133, 0.5662, 0.1732], ["C", "2i", 0.3192, 0.848, 0.472], ["C", "2i", 0.3698, 0.9782, 0.2451], ["C", "2i", 0.3976, 0.4909, 0.2361], ["C", "2i", 0.467, 0.2564, 0.5626], ["H", "2i", 0.293, 0.7674, 0.5482], ["H", "2i", 0.3005, 1.0004, 0.4748], ["H", "2i", 0.3433, 0.2774, 0.5059], ["H", "2i", 0.4558, 0.4015, 0.5745], ["N", "2i", 0.0045, 0.3663, 0.3939], ["N", "2i", 0.4468, 0.5691, 0.7145], ["S", "2i", 0.0269, 0.9102, 0.822], ["S", "2i", 0.1072, 0.8536, 0.3908], ["S", "2i", 0.1862, 0.3495, 0.8817], ["S", "2i", 0.2246, 0.6809, 0.0445], ["S", "2i", 0.3905, 0.1081, 0.1184], ["S", "2i", 0.3966, 0.1122, 0.6798]], "relaxed_in": "r²SCAN+rVV10", "before_relaxation": {"source": "a measured one from the Crystallography Open Database", "space_group": "P-1", "cell": {"a": 6.855, "b": 7.606, "c": 13.587, "alpha": 75.01, "beta": 87.88, "gamma": 70.56}, "sites": [["C", "2i", 0.0095, 0.4532, 0.3077], ["C", "2i", 0.0297, 0.5507, 0.2047], ["C", "2i", 0.0395, 0.2638, 0.9848], ["C", "2i", 0.1232, 0.1653, 0.0797], ["C", "2i", 0.1778, 0.9701, 0.2701], ["C", "2i", 0.2142, 0.5657, 0.1717], ["C", "2i", 0.3162, 0.8493, 0.4683], ["C", "2i", 0.363, 0.9824, 0.2432], ["C", "2i", 0.3984, 0.4895, 0.2357], ["C", "2i", 0.4715, 0.2472, 0.566], ["H", "2i", 0.2891, 0.7836, 0.5363], ["H", "2i", 0.2971, 0.984, 0.4708], ["H", "2i", 0.3638, 0.2577, 0.5155], ["H", "2i", 0.4599, 0.3718, 0.5771], ["N", "2i", 0.005, 0.3738, 0.3905], ["N", "2i", 0.4505, 0.5706, 0.7156], ["S", "2i", 0.0274, 0.9137, 0.8233], ["S", "2i", 0.1076, 0.8573, 0.3884], ["S", "2i", 0.1808, 0.3495, 0.8836], ["S", "2i", 0.2257, 0.6823, 0.0445], ["S", "2i", 0.3841, 0.1086, 0.1168], ["S", "2i", 0.4048, 0.1049, 0.682]]}}, "values": {"formation_energy_eV_per_atom": 0.276, "energy_above_hull_meV_per_atom": 381, "cohesive_energy_eV_per_atom": 4.93, "band_gap_eV": 0.46, "gap_is_direct": false, "least_direct_gap_eV": 0.47, "density_g_per_cm3": 1.88, "volume_Å3_per_atom": 13.81, "magnetic_order": "none", "covalent_groups_of_non_metals_per_formula_unit": {"C10H4N2S6": 1}, "dimensions_of_bonding": 0, "is_polar": false, "nearest_neighbours_Å": {"C–H": 1.09, "C–N": 1.16, "C–C": 1.35, "C–S": 1.73}, "neighbours": {"C1 and C9": "1 N at 1.16 Å and 1 C at 1.40 to 1.41 Å (N–C–C 176 to 178°)", "C2 and C6": "2 C at 1.37 to 1.41 Å (121 to 124° apart) and 1 S at 1.73 to 1.74 Å", "C3, C4, C5 and C8": "1 C at 1.35 Å and 2 S at 1.74 to 1.77 Å", "C7 and C10": "2 H at 1.09 Å (108° apart), 1 C at 1.52 Å and 1 S at 1.81 Å (C–C–S 113°)", "H1, H2, H3 and H4": "1 C at 1.09 Å", "N1 and N2": "1 C at 1.16 Å", "S1, S2, S3, S4, S5 and S6": "2 C at 1.73 to 1.81 Å (94 to 102° apart)"}, "lowest_mixture_of_other_formulas": [{"formula": "C", "share_of_atoms": 0.455}, {"formula": "(NH4)2S5", "space_group": "P2_1/c", "share_of_atoms": 0.341, "formation_energy_eV_per_atom": -0.3, "structure_is_from": "the Materials Project"}, {"formula": "S", "share_of_atoms": 0.159}, {"formula": "N2", "space_group": "P4_2/mnm", "share_of_atoms": 0.045, "formation_energy_eV_per_atom": -0.047, "structure_is_from": "the Materials Project"}], "energy_above_that_mixture_meV_per_atom": 381}, "measured": ["Measured at 295 K: a = 6.855 Å, b = 7.606 Å, c = 13.587 Å, α = 75.01°, β = 87.88° and γ = 70.56° (Zhong et al., Acta Crystallographica C, 1996; COD 2004500). The relaxed volume is 5.7% smaller. In the measured cell, the relaxed fractional coordinates put every atom but H within 0.08 Å of its measured place, and every H within 0.22 Å. A measured place of H is often rough, above all where it was found with X-rays, which hardly see H and put it too near the atom that it is bonded to. One C atom's nearest N in the measured crystal lies at 1.14 Å, and in the relaxed one those two lie 1.16 Å apart. Either the calculation or the measurement may be at fault, since published coordinates are often much less sure than the cell.", "Measured: volume 14.64 Å³/atom (295 K, diffraction)."], "notes_on_the_results": {"notes": ["DFT reaches this structure both by itself and after a learned potential has taken the relaxation's first steps. No distortion of lower symmetry was looked for, except any that an order of spins or orbitals brings, so the crystal may be unstable against one.", "With a gap as narrow as this crystal's, r²SCAN+rVV10 can put the wrong valley lowest, as it does in Ge.", "Its volume ends 6% smaller than in the measured structure from which it began. The calculation leaves out thermal and zero-point expansion.", "The strongest bonds, judged by their lengths, form separate C₁₀H₄N₂S₆ groups, and the shortest contact between those is H–H at 2.27 Å. Between atoms other than H it is N–S at 3.15 Å.", "No moments survive from a start with parallel spins.", "The band gap is indirect, from the zone-boundary point k = (0.5, 0.5, 0.5) to a point near k = (−0.44, 0.19, 0.44). The least direct gap lies at the zone-boundary point k = (0.5, 0.5, 0.5). Here k is in the reciprocal axes of the conventional cell.", "In r²SCAN+rVV10, a gap as narrow as this crystal's is often half the real one, or less."]}, "run_times": {"relaxation_and_ground_state": ["The learned potential PET-MAD, first guess at the structure, which DFT may not use (44 atoms): 42 s on 4 vCPUs (AMD EPYC).", "r²SCAN+rVV10 single point, 2 runs (44 atoms, 18 k-points, spin-polarised): 13 to 15 s each on 16 vCPUs (AMD EPYC).", "r²SCAN+rVV10 relaxation, 5 runs (44 atoms): from 15 s (40 k-points, 2 steps) to 54 s (40 k-points, 14 steps) on 16 vCPUs (AMD EPYC), summing to 2.1 min.", "r²SCAN+rVV10 single point with band energies, 2 runs (44 atoms, 50 k-points): 28 s (bands at 75 k-points) and 29 s (bands at 135 k-points) on 16 vCPUs (AMD EPYC).", "Together these used 60 vCPU-minutes."]}}